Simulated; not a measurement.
{"formula": "C7H11ClCuN2O", "space_group": "P-1", "property": "orbital make-up of the electronic states", "method": {"name": "r²SCAN+rVV10, with Löwdin's projections of the states", "program": "our DFT code", "known_error": "In our tests on 61 crystals, our DFT code and VASP agreed within 0.05 eV on a centre and 1 point on a share nine times in ten, but another choice of orbitals often changes a share by 10 to 60% of itself, and typically moves a centre by 0.1 eV, or by 0.3 for an early metal's d and 0.7 for a metal's p."}, "notes": ["Our DFT code projects the states on free atoms' orbitals, made orthogonal by Löwdin's method, and our own script averages over energy, so counts and shares are approximate.", "A shell's centre is the mean energy of the middle 80% of its filled states, over all its element's atoms, and its marks are the means around their 10% and 90% points. Its count includes its share of the bonds, so a formally empty shell has one too.", "Energies are from the valence-band top, and states are counted down to −12 eV. A shell may have gaps between its marks, so its centre is a mean and needn't be a level. Weight in a distant band can pull a mark far out, and the centre too.", "The shares of the highest filled and the lowest empty state are means over any states that are degenerate with them. Those within 0.3 eV can differ, since a flatter band nearby can outweigh that state.", "The rest of the states lies in shells that aren't named, such as most elements' outer s, or in no orbital, as between the atoms. Most metals' empty p shells aren't projected on, so their neighbours' counts and shares take in part of that weight.", "The remaining notes are on the crystal's structure and ground state.", "r²SCAN binds monovalent Cu in oxides too weakly against divalent Cu and the metal, by about 0.1 eV for each Cu atom in our test against measurement. So it makes Cu₂O unstable against CuO and Cu, though the real one is stable. r²SCAN binds monovalent Cu in halides too weakly against divalent Cu and the metal, by 0.3 to 0.5 eV for each Cu atom in our tests against measurement. So it makes the real CuCl, CuBr and CuI unstable, and halides with less Cu too stable.", "Without a U, the gap in r²SCAN+rVV10 of a compound with moments on an open d shell can be several times too narrow.", "r²SCAN+rVV10 can choose the wrong magnetic order, or give one to a crystal that really has none."], "caution": "Some of these results are doubtful; see the notes after them.", "values": {"filled_shells": {"N 2p": {"electrons_per_atom": 3.2, "centre_eV": -5.54, "lower_mark_eV": -10.5, "upper_mark_eV": -1.0}, "H 1s": {"electrons_per_atom": 0.7, "centre_eV": -5.41, "lower_mark_eV": -9.2, "upper_mark_eV": -2.7}, "Cu 3d": {"electrons_per_atom": 9.3, "centre_eV": -2.03, "lower_mark_eV": -4.1, "upper_mark_eV": -0.5}, "C 2p": {"electrons_per_atom": 2.8, "centre_eV": -5.23, "lower_mark_eV": -8.6, "upper_mark_eV": -1.8}, "O 2p": {"electrons_per_atom": 4.9, "centre_eV": -3.6, "lower_mark_eV": -7.5, "upper_mark_eV": -0.3}, "Cl 3p": {"electrons_per_atom": 5.6, "centre_eV": -1.7, "lower_mark_eV": -3.4, "upper_mark_eV": -0.6}}, "shares_within_0.3_eV_of_the_valence_band_top_percent": {"Cu 3d": 35, "O 2p": 26, "Cl 3p": 19, "C 2p": 5, "N 2p": 5, "H 1s": 4, "the rest": 5}, "shares_within_0.3_eV_of_the_conduction_band_bottom_percent": {"Cu 3d": 54, "O 2p": 19, "Cl 3p": 11, "N 2p": 5, "C 2p": 3, "H 1s": 1, "the rest": 7}, "shares_of_the_highest_filled_state_percent": {"Cu 3d": 38, "Cl 3p": 22, "O 2p": 19, "N 2p": 6, "C 2p": 5, "H 1s": 2, "the rest": 7}, "shares_of_the_lowest_empty_state_percent": {"Cu 3d": 54, "O 2p": 19, "Cl 3p": 11, "N 2p": 5, "C 2p": 2, "H 1s": 2, "the rest": 7}}, "structure": {"cell": {"a": 4.147, "b": 8.169, "c": 12.891, "alpha": 81.28, "beta": 87.98, "gamma": 80.08}, "sites": [["N", "2i", 0.1153, 0.3752, 0.2385], ["N", "2i", 0.3096, 0.2227, 0.2394], ["H", "2i", 0.0065, 0.1801, 0.4749], ["H", "2i", 0.1287, 0.0996, 0.0668], ["H", "2i", 0.1433, 0.3971, 0.6022], ["H", "2i", 0.3982, 0.409, 0.7064], ["H", "2i", 0.2534, 0.048, 0.6562], ["H", "2i", 0.3302, 0.7245, 0.8705], ["H", "2i", 0.3564, 0.941, 0.8342], ["H", "2i", 0.458, 0.1612, 0.987], ["H", "2i", 0.4462, 0.9033, 0.4391], ["H", "2i", 0.4098, 0.8699, 0.3074], ["H", "2i", 0.4452, 0.5286, 0.5818], ["Cu", "2i", 0.0499, 0.536, 0.1101], ["C", "2i", 0.0298, 0.6261, 0.6668], ["C", "2i", 0.0788, 0.2195, 0.3951], ["C", "2i", 0.2674, 0.482, 0.6381], ["C", "2i", 0.2916, 0.1932, 0.0516], ["C", "2i", 0.2955, 0.1257, 0.3334], ["C", "2i", 0.4845, 0.9535, 0.3572], ["C", "2i", 0.5019, 0.1851, 0.147], ["O", "2i", 0.1127, 0.3564, 0.0248], ["Cl", "2i", 0.0852, 0.7696, 0.1722]], "relaxed_in": "r²SCAN+rVV10", "starting_structure": "a measured one from the Crystallography Open Database"}, "ground_state": {"method": "r²SCAN+rVV10", "program": "our DFT code", "energy_above_hull_meV_per_atom": 212, "magnetic_order": "antiferromagnetic"}, "notes_on_the_results": {"notes": ["What a shell has below the lowest energy that is counted, as in the 2s bands of N, O and F, is left out, so its count can be short. That limit may run through a band here, so the marks and centres of N 2p may depend on it.", "The remaining notes are on the crystal's structure and ground state.", "Its volume ends 7% smaller than in the measured structure from which it began. The calculation leaves out thermal and zero-point expansion."]}, "run_times": {"this_property": ["Our DFT code, r²SCAN+rVV10 single point with density of states (46 atoms, 72 k-points, 490-point k-mesh for the density of states, spin-polarised): 7.2 min on 16 vCPUs (AMD EPYC)."]}}